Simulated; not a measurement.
{"formula": "BaLa4Si3O13", "space_group": "P6_3", "property": "electronic permittivity and Born charges", "method": {"name": "HSE06 perturbation theory, with the ions held, on the structure from r²SCAN", "program": "dft", "known_error": "In our tests of HSE06 on 19 crystals without moments, the electronic permittivity was typically 2% from the measured one, and at worst 35% too low."}, "notes": ["The indices and the reflectance, at normal incidence, hold well below the gap and above the vibrations, and the polarisability is by Clausius and Mossotti's relation. A single permittivity is a mean over directions, and the single index and the reflectance follow from the mean electronic permittivity. The principal indices are listed lowest first, and the birefringence is their spread.", "Tensors have x along a and y in the plane of a and b, and a Born tensor is that of the atom at its site's listed position, with a row for each direction of the field. An element's sites are numbered in the structure's order.", "The structure's stability wasn't tested in HSE06.", "The remaining notes are on the crystal's structure and ground state.", "The gap in r²SCAN is typically 20 to 30% too narrow, by our tests."], "values": {"electronic_permittivity": 3.37, "refractive_index": 1.83, "principal_refractive_indices": [1.818, 1.843, 1.843], "birefringence": 0.025, "reflectance_below_the_gap": 0.087, "electronic_polarisability_Å3_per_formula_unit": 32.0, "electronic_permittivity_tensor": [[3.4, 0, 0], [0, 3.4, 0], [0, 0, 3.31]], "born_charges_e": [{"site": "Ba", "mean": 2.69, "tensor": [[2.59, -0.01, 0], [0.01, 2.59, 0], [0, 0, 2.9]]}, {"site": "La1", "mean": 4.14, "tensor": [[3.98, -0.02, 0], [0.02, 3.98, 0], [0, 0, 4.44]]}, {"site": "La2", "mean": 4.05, "tensor": [[4.08, -0.19, -0.03], [-0.16, 4.18, 0.05], [-0.02, 0.04, 3.9]]}, {"site": "Si", "mean": 3.09, "tensor": [[3.17, 0.16, 0.04], [0.01, 3.28, 0.12], [0.11, 0.17, 2.82]]}, {"site": "O1", "mean": -2.59, "tensor": [[-3.29, 0.08, 0], [-0.08, -3.29, 0], [0, 0, -1.19]]}, {"site": "O2", "mean": -2.12, "tensor": [[-1.87, 0.16, -0.1], [0.2, -1.84, 0.29], [-0.1, 0.22, -2.65]]}, {"site": "O3", "mean": -2.1, "tensor": [[-1.88, 0.16, 0.09], [0.19, -1.83, -0.25], [0.08, -0.22, -2.59]]}, {"site": "O4", "mean": -2.17, "tensor": [[-2.17, 0.19, -0.18], [0.26, -2.64, -0.16], [-0.19, -0.17, -1.68]]}, {"site": "O5", "mean": -2.17, "tensor": [[-2.78, -0.13, 0.36], [-0.13, -1.89, 0.01], [0.33, 0.02, -1.85]]}]}, "structure": {"cell": {"a": 9.77, "c": 7.351}, "sites": [["Ba", "2b", "1/3", "2/3", 0.0004], ["La", "2b", "1/3", "2/3", 0.4985], ["La", "6c", 0.0113, 0.2422, 0.753], ["Si", "6c", 0.0267, 0.3941, 0.2489], ["O", "2a", 0, 0, 0.2411], ["O", "6c", 0.0771, 0.3275, 0.4265], ["O", "6c", 0.0962, 0.3453, 0.0733], ["O", "6c", 0.1129, 0.5858, 0.2716], ["O", "6c", 0.1639, 0.6884, 0.7281]], "relaxed_in": "r²SCAN", "starting_structure": "a guess, made by putting other elements into another crystal's structure, and relaxing or resizing it with learned potentials"}, "ground_state": {"method": "r²SCAN", "program": "dft", "energy_above_hull_meV_per_atom": 0, "magnetic_order": "none"}, "run_times": {"this_property": ["HSE06 single point (42 atoms, 2×2×2 k-mesh): 45 s on 16 vCPUs (Intel Xeon).", "HSE06 DFPT permittivity and Born charges with their ground state (42 atoms, 2×2×2 k-mesh, further k-points of its own for the field's response): 2.4 min on 32 vCPUs (Intel Xeon).", "Together these used 89 vCPU-minutes."]}}